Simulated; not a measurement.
{"film": "porous organosilicate glass (SiCOH) with two methyl groups to three Si", "gas": "NO", "method": "Plane-wave PAW DFT in VASP 6.6.1, at Γ, in fixed periodic cells with one neutral molecule or atom of the gas. The learned potential PET-MAD-S 1.6, with D3, proposed the sites and paths, and chose the optimiser's steps. It knows no spin, so it was shown N₂ in place of NO. The search can therefore miss places where NO takes an electron from the film or reacts with it. Any structure here was then relaxed on r²SCAN+rVV10's own forces, with a cutoff of 400 eV and VASP's standard PAW datasets for most non-metals. Those settings also gave the vibrations, and leave multiple bonds such as N₂'s about 1% too long. Energies are single points at those structures, with more accurate datasets and a cutoff of 600 eV, in r²SCAN+rVV10, rev-vdW-DF2, PBE0-D3(BJ) and r²SCAN. The last lacks long-range dispersion, and any of them may prefer another site or path than the first's. NO is held in its doublet, and DFT tried it both ways round at each proposed place. Energies have no zero-point or thermal term, unless they say so.", "cells": "The film is modelled by 5 periodic cells, with no surface, which were chosen from 12 for a low energy and a wide gap. Each was built from chosen groups, with no dangling bond, by Wooten, Winer and Weaire's bond switching on our own rough springs, at a chosen 1.12 g/cm³ and around a pore about 1 nm wide, so its chemistry is assumed, and a deposited film has more defects. The learned potential PET-MAD-S 1.6 then relaxed each, with or without a brief anneal, and kept whichever of 50 or more local disturbances lowered it, and r²SCAN+rVV10 relaxed it to zero stress. This case tried 5 of them, with their atoms relaxed again in VASP.", "check_against_measurements": "This case has no verdict of its own. r²SCAN+rVV10's medians, with zero-point energy, were compared with measurements by marks that were set beforehand. For He, Ne, H₂, O₂, Ar and N₂ in plain, melt-quenched amorphous SiO₂ they're 0.07 eV from silica glass's heats of solution on average, and five bind too strongly. That passes the mark of 0.1 eV, but is 64% of their mean size, so it shows little more than that they're small. SiO₂ of ordinary density that was built by bond switching does the same.", "known_errors": "These are in r²SCAN+rVV10, with percentages of the values' mean size. A case's cells scatter by 0.12 eV (33%) on average, as a standard deviation, so a median of five is itself rough. In cells of 22 films, nearly all of light elements, eight k-points, relaxing at the final settings, or single points in a second code (our DFT code) each moved the value by at most 0.006 eV (under 2%) on average, as did eight copies of the cell with one molecule, in the learned potential. A harder search from another seed found a site more than 0.05 eV lower in 1 of 30 cells, by 0.38 eV (57% of that one).", "film_alone": {"atoms_in_a_cell": {"Si": 27, "C": 18, "O": 45, "H": 54}, "density_g_per_cm3": 1.32, "median_gap_at_Γ_eV": {"r²SCAN+rVV10": 6.24, "rev-vdW-DF2": 5.26, "PBE0-D3(BJ)": 7.77, "r²SCAN": 6.38}}, "definitions": "A cell's energy of solution is that of moving one molecule or atom from the vacuum to the lowest site found in that cell, and is negative where it binds. The gas has to stay whole, with no new covalent bond, though it may bind to a metal's ion, and H₂O, NH₃, HF and H₂ to any cation. The potential relaxed it from dozens of starts in each cell, and r²SCAN+rVV10 from the lowest few of those. A real film also has rare sites that cells so small lack, which could hold the first of a gas more tightly. The gas's vibrations are harmonic, with the film held. One whose force constant is negative or under 0.05 eV/Å² is listed as soft, and is raised to that wherever it's used. The film's strain energy is that of its atoms as they stand, with the gas taken away, minus the relaxed film's. Two of the film's atoms count as bonded up to 0.33 Å beyond their covalent radii's sum, but not a metal to a metal, Si or Ge, nor two cations that only share an edge. A bond is listed as broken or made only if their distance also changes by more than 0.5 Å.", "cells_with_a_value": 5, "free_gas_in_r²SCAN+rVV10": {"bonds_Å": [1.165], "wavenumbers_per_cm": [1990]}, "median_energy_of_solution_eV": {"r²SCAN+rVV10": -0.25, "rev-vdW-DF2": -0.24, "PBE0-D3(BJ)": -0.2, "r²SCAN": -0.09}, "methods_with_dispersion_agree": {"on_the_sign": true, "spread_eV": 0.05, "as_a_percent_of_r²SCAN+rVV10's": 20}, "r²SCAN+rVV10's_median_with_the_gas's_zero-point_energy_eV": -0.23, "by_cell": {"cell 1": {"energy_above_the_free_gas_eV": {"r²SCAN+rVV10": -0.26, "rev-vdW-DF2": -0.24, "PBE0-D3(BJ)": -0.2, "r²SCAN": -0.09}, "r²SCAN+rVV10": {"zero-point_energy_above_the_free_gas's_eV": 0.02, "gas's_wavenumbers_per_cm": ["soft", 60, 80, 90, 140, 1970], "gas's_bonds_Å": [1.166], "nearest_contacts_Å": "O···H 2.70, N···O 2.77, N···H 2.85, N···O 3.16, N···H 3.18, O···H 3.18", "gas's_Bader_charge": -0.02, "gas's_share_of_its_free_spin": 0.99, "from_its_centre_to_the_untouched_film's_nearest_atom_Å": 2.78, "film's_largest_move_Å": "H 0.08", "film's_strain_energy_eV": 0.01, "film's_bonds_changed": "none", "gas's_atoms_from_its_centre_Å": "N 0.25 -0.17 -0.54; O -0.22 0.15 0.47", "film's_atoms_within_4_Å_of_that_centre": "H -0.81 2.70 -0.20; H -2.02 0.61 -2.08; O 1.71 -2.46 0.01; O 2.85 -0.48 1.23; H -1.29 -2.95 -0.64; O 2.55 2.09 0.61; Si 2.96 1.03 1.78; H -0.96 -0.82 3.41; O 1.84 1.20 2.94; Si 3.16 -1.87 0.47; C -1.75 3.25 -0.25; H -2.39 2.92 0.58; O 0.17 -0.91 -3.70; Si 1.05 -3.56 -1.00; C -2.18 0.59 -3.16; H -2.25 2.99 -1.19; C -0.70 -3.86 -0.54"}}, "cell 2": {"energy_above_the_free_gas_eV": {"r²SCAN+rVV10": -0.26, "rev-vdW-DF2": -0.24, "PBE0-D3(BJ)": -0.23, "r²SCAN": -0.1}, "r²SCAN+rVV10": {"zero-point_energy_above_the_free_gas's_eV": 0.02, "gas's_wavenumbers_per_cm": ["soft", 40, 50, 70, 80, 2000], "gas's_bonds_Å": [1.164], "nearest_contacts_Å": "O···H 2.78, N···H 2.94, N···H 3.01, O···O 3.14, O···O 3.28, N···O 3.37", "gas's_Bader_charge": 0.0, "gas's_share_of_its_free_spin": 0.99, "from_its_centre_to_the_untouched_film's_nearest_atom_Å": 3.07, "film's_largest_move_Å": "H 0.10", "film's_strain_energy_eV": 0.0, "film's_bonds_changed": "none", "gas's_atoms_from_its_centre_Å": "N 0.04 0.19 0.59; O -0.04 -0.16 -0.52", "film's_atoms_within_4_Å_of_that_centre": "O -1.73 2.47 -0.75; H 1.47 -0.43 -2.84; O 3.23 -0.20 -0.28; H 0.43 -0.38 3.45; H -1.53 1.65 2.70; O -3.40 0.46 -0.78; O 0.10 3.54 0.80; O 3.08 0.59 2.21; Si -3.02 1.86 -1.52; Si -0.99 3.84 -0.36; C 2.55 -0.37 -3.04; H -1.74 1.03 -3.44; H -2.21 -1.27 -3.08"}}, "cell 3": {"energy_above_the_free_gas_eV": {"r²SCAN+rVV10": -0.23, "rev-vdW-DF2": -0.2, "PBE0-D3(BJ)": -0.18, "r²SCAN": -0.08}, "r²SCAN+rVV10": {"zero-point_energy_above_the_free_gas's_eV": 0.02, "gas's_wavenumbers_per_cm": ["soft", 60, 80, 100, 120, 1990], "gas's_bonds_Å": [1.164], "nearest_contacts_Å": "O···H 2.72, N···H 2.78, N···O 2.99, N···O 3.04, N···H 3.07, O···H 3.11", "gas's_Bader_charge": -0.01, "gas's_share_of_its_free_spin": 0.97, "from_its_centre_to_the_untouched_film's_nearest_atom_Å": 2.43, "film's_largest_move_Å": "H 0.34", "film's_strain_energy_eV": 0.02, "film's_bonds_changed": "none", "gas's_atoms_from_its_centre_Å": "N -0.24 0.01 0.57; O 0.21 -0.01 -0.50", "film's_atoms_within_4_Å_of_that_centre": "H 0.95 -2.50 0.55; H 2.76 -0.95 -0.43; O -0.32 2.97 -0.13; O -2.17 -2.21 0.04; O -2.52 1.78 -0.93; H 0.59 -3.04 -1.10; C 0.48 -3.29 -0.04; H 1.00 2.06 2.51; Si -1.92 2.94 0.03; Si -1.27 -3.51 0.44; O 2.23 3.04 -0.51; O -2.31 2.61 1.56; H -2.25 -0.92 3.02; O -3.65 -0.55 -1.40; C 3.84 -1.06 -0.27"}}, "cell 4": {"energy_above_the_free_gas_eV": {"r²SCAN+rVV10": -0.23, "rev-vdW-DF2": -0.23, "PBE0-D3(BJ)": -0.2, "r²SCAN": -0.1}, "r²SCAN+rVV10": {"zero-point_energy_above_the_free_gas's_eV": 0.02, "gas's_wavenumbers_per_cm": ["soft", 30, 60, 70, 110, 1980], "gas's_bonds_Å": [1.166], "nearest_contacts_Å": "O···H 2.90, N···O 2.93, N···H 2.94, N···H 3.06, O···H 3.13, O···H 3.24", "gas's_Bader_charge": -0.01, "gas's_share_of_its_free_spin": 0.99, "from_its_centre_to_the_untouched_film's_nearest_atom_Å": 2.9, "film's_largest_move_Å": "H 0.10", "film's_strain_energy_eV": 0.0, "film's_bonds_changed": "none", "gas's_atoms_from_its_centre_Å": "N -0.21 0.28 0.51; O 0.18 -0.25 -0.45", "film's_atoms_within_4_Å_of_that_centre": "H 2.06 -1.71 1.20; H -2.89 0.97 -0.45; O -0.75 -1.94 2.34; H 2.20 1.35 2.06; O -0.31 -3.46 0.25; H -3.20 -0.41 -1.52; H 2.46 -0.09 -2.60; Si 0.18 -3.15 1.76; H 2.80 2.16 -0.88; C 1.93 -2.63 1.77; H 1.03 -0.45 -3.57; C -3.66 0.27 -0.79; H 3.40 -1.48 -0.60; H 1.45 3.29 -1.08; O -3.17 -1.50 1.39; H 2.72 -0.18 2.79; Si -2.30 -1.70 2.75"}}, "cell 5": {"energy_above_the_free_gas_eV": {"r²SCAN+rVV10": -0.25, "rev-vdW-DF2": -0.24, "PBE0-D3(BJ)": -0.21, "r²SCAN": -0.09}, "r²SCAN+rVV10": {"zero-point_energy_above_the_free_gas's_eV": 0.02, "gas's_wavenumbers_per_cm": [30, 40, 60, 70, 90, 1980], "gas's_bonds_Å": [1.166], "nearest_contacts_Å": "N···H 2.67, O···H 2.85, N···O 2.98, N···H 3.09, O···O 3.15, O···O 3.24", "gas's_Bader_charge": -0.01, "gas's_share_of_its_free_spin": 0.99, "from_its_centre_to_the_untouched_film's_nearest_atom_Å": 2.82, "film's_largest_move_Å": "H 0.10", "film's_strain_energy_eV": 0.0, "film's_bonds_changed": "none", "gas's_atoms_from_its_centre_Å": "N 0.48 0.16 -0.36; O -0.42 -0.14 0.31", "film's_atoms_within_4_Å_of_that_centre": "H -2.23 0.99 -1.58; H 0.36 2.53 -1.58; H 1.98 1.02 2.20; O 0.75 -3.04 0.66; O 0.55 -1.82 -2.59; O -1.24 -2.94 -1.09; H 1.80 -0.57 2.94; Si -0.74 -3.58 0.30; C -2.35 1.68 -2.41; C 2.38 0.36 2.98; H -1.80 2.60 -2.19; O -1.77 -3.15 1.46; H -2.37 3.05 0.57; Si 0.92 -0.74 -3.74; O -0.30 0.29 -3.91; Si -0.63 -2.93 -2.58; O 2.22 0.09 -3.28; C 0.78 3.54 -1.64"}}}, "run_times": ["r²SCAN+rVV10 relaxation and vibrations of the free gas, in VASP (2 atoms): 623 s on 16 vCPUs (Intel Xeon).", "single points in r²SCAN+rVV10, then rev-vdW-DF2, then r²SCAN, then PBE0-D3(BJ), in VASP, 16 runs (2 to 146 atoms): 379 to 5,051 s each on 16 vCPUs (AMD EPYC, Intel Xeon).", "r²SCAN+rVV10 relaxation of the film alone, in VASP, 5 runs (144 atoms): 348 to 709 s each on 16 vCPUs (AMD EPYC, Intel Xeon).", "the search for sites and paths with the learned potential PET-MAD-S 1.6, 5 runs (146 atoms): 4,253 to 9,162 s each on 16 vCPUs (AMD EPYC, Intel Xeon).", "r²SCAN+rVV10 relaxation of the gas at a site, in VASP, 40 runs (146 atoms): 447 to 4,570 s each on 16 vCPUs (AMD EPYC, Intel Xeon).", "r²SCAN+rVV10 search for the saddle at a top, in VASP, 152 runs (146 atoms): 1,048 to 15,039 s each on 16 vCPUs (AMD EPYC, Intel Xeon).", "r²SCAN+rVV10 relaxations from both sides of the highest top, in VASP, 5 runs (146 atoms): 4,254 to 8,601 s each on 16 vCPUs (AMD EPYC, Intel Xeon).", "single points in r²SCAN+rVV10, in VASP, 10 runs (144 atoms): 330 to 660 s each on 16 vCPUs (AMD EPYC, Intel Xeon).", "r²SCAN+rVV10 vibrations of the gas in the held film, in VASP, 10 runs (146 atoms): 2,170 to 5,931 s each on 16 vCPUs (AMD EPYC, Intel Xeon)."]}